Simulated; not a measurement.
{"formula": "Al2Se3", "space_group": "Cc", "property": "point defect", "of": {"defect": "F on Se's site", "site": ["Se", "4a", 0.1352, 0.4152, 0.3644]}, "method": {"name": "DD-RSH-CAM supercell at one k-point, with the atoms held where r²SCAN+rVV10 left them after a search in PBEsol, and corrected for its size", "program": "VASP 6.6.1, with our DFT code for the band gap and the permittivities, and pydefect 0.10.1 for the correction", "known_error": "Seventeen donors' levels were 0.19 eV from measured ones on average, but the six deeper than 0.1 eV were 0.4 off and the worst 1.7."}, "notes": ["Charges from +1 to −1 were calculated, in a supercell of 50 atoms whose images lie 10.8 Å apart. There, at one mean-value k-point, away from Γ, VASP relaxed 13 defect structures with PBEsol, and then, with r²SCAN+rVV10, the best at each charge that the defect held. A relaxation stops, often at its first step in the second functional, once it is predicted to gain under 4 meV more in the first or 8 meV in the second, and that gain is counted. One that runs out of steps may have up to 50 meV left. The size correction (after Kumagai and Oba) uses a static permittivity of 7.6 to 8.9 by axis. Of three sites it is on the one that is lowest at a charge of +1, by 1.58 and 1.58 eV in PBEsol. Its other charges were started only there, and on another site its levels may differ.", "VASP then ran DD-RSH-CAM on four of the defect's structures and on the perfect cell, with the atoms held. Those are the states that were stable in r²SCAN or might become so, and the hybrid hasn't tested any other charge. The valence-band top is the perfect cell's highest level, moved by r²SCAN's step from its k-point to the true top, and the gap of 3.5 eV is DD-RSH-CAM's by our DFT code. DD-RSH-CAM's share of exact exchange falls from 100% at short range to 18% at long range, which is the inverse of the crystal's electronic permittivity, and is half way between at 0.4 Å.", "Only the nearest neighbours are listed, so longer bonds may be left out.", "The remaining notes are on the crystal's structure and ground state.", "A crystal with this formula and space group has been made, but this one began from another, predicted structure, and needn't have the same arrangement of atoms.", "The gap in r²SCAN+rVV10 is typically 20 to 30% too narrow, by our tests."], "caution": "Some of these results are doubtful; see the notes after them.", "values": {"host_band_gap_eV": 3.47, "stable_charges": [1, -1], "transition_levels": [{"charges": "+1/-1", "above_valence_band_eV": 2.45, "below_conduction_band_eV": 1.02}]}, "structure": {"cell": {"a": 6.68, "b": 11.725, "c": 6.656, "beta": 108.64}, "sites": [["Al", "4a", 0, 0.0847, 0], ["Al", "4a", 0.0314, 0.2525, 0.5026], ["Se", "4a", 0.1352, 0.4152, 0.3644], ["Se", "4a", 0.1457, 0.2542, 0.8877], ["Se", "4a", 0.1586, 0.0792, 0.3837]], "relaxed_in": "r²SCAN+rVV10", "starting_structure": "a calculated one from the Alexandria database"}, "ground_state": {"method": "r²SCAN+rVV10", "program": "our DFT code", "energy_above_hull_meV_per_atom": 5, "magnetic_order": "none"}, "notes_on_the_results": {"notes": ["As the Fermi level rises through the gap, the defect's charge goes from +1 to −1. (+1/−1) lies 2.45 eV above the valence-band top and 1.02 eV below the conduction-band bottom. It takes more than one electron at once (negative U), and there the charge 0 lies 0.31 eV higher.", "Counting from the valence-band top, the study from r²SCAN+rVV10's energies, in HSE06's gap of 3.0 eV, has (+1/−1) at 2.07 eV. That puts (+1/−1) 0.90 eV below HSE06's conduction-band bottom.", "At a charge of +1, it has 2 Al at 1.84 Å, where Se had 2 Al at 2.31 Å, and lies 1.0 Å off the site. At a charge of −1, it has 1 Al at 1.69 Å, where Se had 2 Al at 2.31 Å (of which 1 Al is now 3.07 Å away), and lies 1.2 Å off the site.", "At a charge of 0, DD-RSH-CAM leaves a force of 0.7 eV/Å, net of any in the perfect cell, on an atom of a localised state that misses being stable by 0.31 eV, so that state might gain up to some tenths of an eV by relaxing.", "The remaining notes are on the crystal's structure and ground state.", "The crystal lies 5 meV per atom above another structure of this formula, one built by analogy with a form of GaCrSe₃, in space group Pnma."]}, "run_times": {"this_property": ["Our DFT code, r²SCAN DFPT permittivity and Born charges with their ground state (10 atoms, 4×4×4 k-mesh, further k-points of its own for the field's response): 52 s on 16 vCPUs (Intel Xeon).", "Our DFT code, RPA@r²SCAN dielectric matrix at one q-point with its ground state (10 atoms, 3 k-points, 1,030 empty bands, 150 eV screening cutoff): 31 s on 16 vCPUs (Intel Xeon).", "Our DFT code, DD-RSH-CAM single point (10 atoms, 36 k-points): 65 s on 16 vCPUs (Intel Xeon).", "Our DFT code, r²SCAN single point, 2 runs (10 atoms): 12 s (36 k-points) and 28 s (180 k-points) on 4 vCPUs (AMD EPYC).", "Our DFT code, r²SCAN single point with band energies (10 atoms, 36 k-points, bands at 97 k-points): 10 s on 16 vCPUs (AMD EPYC).", "Our DFT code, r²SCAN single point with band energies, 2 runs (10 atoms): 12 s (36 k-points, bands at 11 k-points) and 21 s (80 k-points, bands at 4 k-points) on 4 vCPUs.", "Our DFT code, HSE06 single point (10 atoms, 36 k-points): 47 s on 16 vCPUs (Intel Xeon).", "Our DFT code, r²SCAN DFPT Γ-point phonons, permittivity and Born charges with their ground state (10 atoms, 4×4×4 k-mesh, further k-points of its own for the field's response): 72 s on 16 vCPUs (Intel Xeon).", "pydefect, finite-size charge corrections, 17 runs: 2 to 4 s each on 4 vCPUs (AMD EPYC), summing to 41 s.", "Its runs, timed or not, include those on the perfect crystal, and the semilocal search for the defect's structures."]}}